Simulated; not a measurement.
{"title": "Diffusion of Pd through NbB₂, by Nb vacancies", "series": ["Guests in NbB₂, on the Nb site", "Pd in conducting borides, oxides and phosphides, on a metal's site"], "method": "Plane-wave PAW DFT in our DFT code, in a neutral periodic cell of the ideal crystal, of fixed size, at 0 K, with no zero-point energy or spin–orbit coupling. The learned potential PET-OMat-S 1.0 proposed starting structures, and gives none of the values. r²SCAN relaxed them with quicker settings: a 2×2×2 k-mesh, a smearing of 0.2 eV, coarser grids, larger cores for a host's late metals, and plane waves that fade out around 390 eV. r²SCAN's energies are single points at those structures, on a 6×6×5 mesh (interpolated from a coarser one) with that cutoff at 390 eV and a search for lower electronic and magnetic states, and are extrapolated from a smearing of 0.1 eV to none. PBEsol, RPBE and optB86b-vdW gave single points on the coarse mesh, with spin only where r²SCAN has moments and with those structures stretched to each one's own lattice, and take r²SCAN's correction for the mesh.", "search": "The potential found 14 forms and tried 102 paths between them. r²SCAN then made 26 relaxations, screened the saddles that could matter by single points, and made 14 climbing-image elastic bands, from bent starts. No saddle's vibrations were calculated. The search allows one vacancy, within 5.6 Å of the guest, and at most one host atom on a wrong site, so it leaves out clusters of vacancies. This is diffusion through the perfect lattice, while in a real film grain boundaries are often much faster.", "definitions": "The migration barrier is the highest saddle of the lowest path found on which the guest can travel without end, over the defect's lowest form. The pair has to travel as a whole, so the vacancy must also get round the guest, or leave it and come back. A binding energy is positive where the two attract. The activation energies are the highest saddle over the lone guest on its site, with and without the cost of making the vacancy, and hold at low temperature while few guests are paired. But where a vacancy costs less than the binding energy, most guests on these sites are paired in equilibrium, so the one with equilibrium vacancies counts from the pair, and equals the migration barrier. Clusters aren't allowed for. A guest that prefers another sort of site has to pay that difference too. A removed host atom joins its own pure element (body-centred cubic Nb; α-rhombohedral B), so energies for different sites aren't for one equilibrium. A relaxation volume is by how much the defect would swell the crystal at a fixed shape (which the bulk modulus also assumes), and directions are on the conventional cell's three axes.", "known_errors": "Against measurements, the main method's activation energies with equilibrium vacancies, taken at a pure element's chemical potential or midway between the two and not at these records' narrower limits, were 51% off on average (2.25 eV, and at worst 101% too high, for Mo in MoSi₂) for 10 cases in TiC, ZrC, NbC, NiAl, MoSi₂, TiSi₂, CoSi₂ and TiN, and 9 were too high. That misses our mark for the values. The other functionals erred alike. The cell's size and the search's limits explain a part. The rest, which wasn't tested, is probably that real samples are off stoichiometry, and diffuse by clusters of defects or along boundaries. So diffusion in a real film may be many decades faster. The barrier wasn't checked apart from the other terms. In tests, a final mesh 1.6 times as dense moved 9 barriers by 0.01 eV on average (0.4% of their size, and 0.03 eV at most), and 21 vacancies' formation energies by 0.03 eV on average (1.4% of their size, and 0.13 eV at most). Cells of twice the size moved 14 barriers by 0.09 eV on average (3.0% of their size, and 0.39 eV at most), and 12 vacancies' formation energies by 0.07 eV on average (2.3% of their size, and 0.29 eV at most). VASP in our DFT code's place moved 7 barriers by 0.01 eV on average (0.3% of their size, and 0.02 eV at most), and 4 vacancies' formation energies by 0.01 eV on average (0.3% of their size, and 0.02 eV at most). The search can miss a lower path or form. Of 53 routes that a test searched again, twice as hard and with other potentials, 4 ended with a saddle or a resting form over 0.1 eV lower, and 2 with one that much higher, by up to 23% of the barrier. Binding energies are less sure in proportion. The denser mesh moved 7 of them by 0.03 eV on average (9% of their size, and 0.06 eV at most), and the larger cells moved 10 by 0.04 eV (10%, and 0.14 eV at most).", "doubts": ["Some of these results are doubtful; see the notes after them."], "host": {"name": "NbB₂", "structure": "AlB₂ type", "space_group": "P6/mmm (191)", "r²SCAN lattice constants, Å": [3.102, 3.102, 3.324], "r²SCAN bulk modulus, GPa": 297, "supercell": "192 sites, at least 12.41 Å from their images", "formation energy, eV per atom": {"r²SCAN": -0.75, "PBEsol": -0.79, "RPBE": -0.71, "optB86b-vdW": -0.74}, "r²SCAN mean Bader charges, e": {"Nb": 1.42, "B": -0.71}}, "values": {"migration barrier, eV": {"r²SCAN": 4.95, "PBEsol": 5.21, "RPBE": 4.83, "optB86b-vdW": 4.9}, "vacancy's formation energy, eV": {"against pure Nb": {"r²SCAN": 1.35, "PBEsol": 1.87, "RPBE": 1.36, "optB86b-vdW": 1.57}}, "binding energy of the lowest pair, eV": {"r²SCAN": 0.15, "PBEsol": 0.1, "RPBE": 0.13, "optB86b-vdW": 0.11}, "activation energy at a fixed concentration of vacancies, eV": {"r²SCAN": 4.8, "PBEsol": 5.1, "RPBE": 4.7, "optB86b-vdW": 4.79}, "r²SCAN binding energy of a pair 5.37 Å apart, partly with the quicker settings, eV": 0.0, "the path's highest hop that moves the guest": {"in which": "the guest moves 1.68 Å", "its top over the lowest pair, eV": {"r²SCAN": 0.61, "PBEsol": 0.74, "RPBE": 0.64, "optB86b-vdW": 0.65}}, "directions": "That barrier is for travel within the (0 0 1) plane or any equivalent. A vacancy that goes further than 5.6 Å from the guest wasn't tried, and might open more directions at that barrier.", "migration barrier in all three dimensions (an upper bound), eV": {"r²SCAN": 7.8, "PBEsol": 8.18, "RPBE": 7.53, "optB86b-vdW": 7.82}, "agreement": "r²SCAN, PBEsol, RPBE and optB86b-vdW put the migration barrier from 4.83 to 5.21 eV, a spread of 8% of r²SCAN's value."}, "rates": {"about": "Each is log₁₀ of a rate in s⁻¹, as ν exp(−E/kT) with that functional's energy. ν is 5.2 THz, the frequency in a sine-shaped well of the limiting hop's r²SCAN height, length and mass. That leaves out the entropy and the number of equivalent hops, which can add two or more decades, and an error of 0.1 eV is 0.75 decades at 400 °C.", "one pair's passages over the highest saddle": {"100 °C": {"r²SCAN": -54.1, "PBEsol": -57.6, "RPBE": -52.5, "optB86b-vdW": -53.4}, "400 °C": {"r²SCAN": -24.3, "PBEsol": -26.3, "RPBE": -23.4, "optB86b-vdW": -24.0}, "800 °C": {"r²SCAN": -10.5, "PBEsol": -11.7, "RPBE": -10.0, "optB86b-vdW": -10.3}}}, "the lowest form, in r²SCAN": {"form": "The guest lies off the sites, 0.71 Å from the nearest. Empty sites: Nb (0.7 Å from the guest), Nb (2.4 Å from the guest).", "guest's nearest atoms' distances, Å": {"B": [2.14, 2.14, 2.14, 2.14, 2.52, 2.52, 2.53, 2.53]}, "guest's Bader charge, e": -0.05, "guest's Bader volume, Å³": 14.5, "guest's moment, μB": 0.0, "relaxation volume, Å³": -2.1, "atoms around the guest (x y z from it, Å)": "B 1.23 -0.31 1.72; B 1.23 -0.31 -1.72; B -0.35 -1.22 1.72; B -0.35 -1.22 -1.72; B 1.17 1.50 1.66; B 1.17 1.50 -1.66; B -1.89 -0.27 1.66; B -1.89 -0.27 -1.66; Nb 2.76 0.60 0.00; Nb -1.91 -2.09 0.00; B -0.37 2.39 1.65; B -0.37 2.39 -1.65; B -1.89 1.51 1.65; B -1.89 1.51 -1.65; B 2.73 -1.19 1.64; B 2.73 -1.19 -1.64; B -0.34 -2.96 1.64; B -0.34 -2.96 -1.64; Nb -0.36 0.62 3.36; Nb -0.36 0.62 -3.36; Nb 1.18 3.29 0.00; Nb -3.44 0.62 0.00"}, "the highest saddle, in r²SCAN": {"on a hop in which": "an atom of Nb moves 3.1 Å", "that atom's nearest atoms' distances, Å": {"B": [2.09, 2.09, 2.32, 2.32, 2.48, 2.48, 2.49, 2.49], "Pd": [2.66]}, "guest's nearest atoms' distances, Å": {"B": [2.15, 2.15, 2.31, 2.31, 2.31, 2.32, 2.74, 2.74, 2.74, 2.74], "Nb": [2.66, 2.7, 2.7]}, "guest's Bader charge, e": -0.23, "guest's Bader volume, Å³": 13.3, "guest's moment, μB": 0.0, "relaxation volume, Å³": 4.1, "atoms around the guest (x y z from it, Å)": "B -1.05 0.61 -1.78; B -1.05 0.61 1.78; B -0.99 -1.20 -1.71; B -0.99 -1.20 1.72; B 0.55 1.46 -1.71; B 0.55 1.46 1.71; Nb 2.30 -1.34 0.00; Nb -1.08 2.47 0.00; Nb -2.68 -0.30 0.00; B 0.63 -2.08 -1.67; B 2.12 0.50 -1.67; B 0.63 -2.08 1.68; B 2.12 0.50 1.67; Nb -0.92 -2.94 0.00; Nb 2.09 2.27 0.00; B 2.10 -1.21 -2.07; B 2.10 -1.21 2.07; B -2.58 1.49 -1.67; B -2.58 1.49 1.68"}, "path": {"about": "Energies here are r²SCAN's with the quicker settings, over form A, which is the lowest with the final ones. These hops can be repeated without end, and each round advances the guest by 1.55 Å along [1 0 0] on average.", "forms": {"A": {"energy, eV": 0.0, "form": "The guest lies off the sites, 0.71 Å from the nearest. Empty sites: Nb (0.7 Å from the guest), Nb (2.4 Å from the guest)."}}, "hops": [{"from": "A", "to": "A", "in which": "an atom of Nb moves 3.1 Å", "top, eV": 4.95}, {"from": "A", "to": "A", "in which": "the guest moves 1.68 Å", "top, eV": 0.59}]}, "notes_on_the_results": {"doubts": ["In r²SCAN this ideal crystal would gain by forming vacancies at any chemical potentials, so a real one probably differs from it, and nothing is given for an equilibrium.", "A host atom's hop limits the path, and atoms can take wrong sites well under its top. Cycles with two host atoms on wrong sites weren't tried, so the barrier is an upper bound."]}, "run_times": ["r²SCAN relaxation of the perfect supercell, in our DFT code (192 atoms): 84 s on 16 vCPUs (AMD EPYC).", "r²SCAN single points at the full cutoff, on the fine mesh with a search for lower electronic states, and on the coarse mesh, in our DFT code, 2 runs (191 to 192 atoms): 730 to 821 s each on 16 vCPUs (AMD EPYC).", "single points in PBEsol, RPBE, optB86b-vdW, in our DFT code, 2 runs (191 to 192 atoms): 158 to 238 s each on 8 vCPUs (AMD EPYC).", "relaxations of a reference crystal or molecule in each functional, in our DFT code, 8 runs (1 to 36 atoms): 5 to 49 s each on 8 vCPUs (AMD EPYC, Intel Xeon).", "a search for forms and paths with the learned potential PET-OMat-S 1.0, which only proposes structures (191 atoms): 1,908 s on 8 vCPUs (Intel Xeon).", "a stretch of the search for the lowest path, which is many r²SCAN relaxations and elastic bands, in our DFT code (191 atoms): 534 s on one H100.", "r²SCAN single points at the full cutoff, on the fine mesh with a search for lower electronic states, and on the coarse mesh, in our DFT code, 5 runs (191 to 192 atoms): 33 to 45 s each on one H100.", "single points in PBEsol, RPBE, optB86b-vdW, in our DFT code, 2 runs (191 to 192 atoms): 12 to 41 s each on one H100.", "a search for single sites' forms with the learned potential PET-OMat-S 1.0, which only proposes structures, 2 runs (191 to 192 atoms): 145 to 722 s each on 4 vCPUs (AMD EPYC).", "r²SCAN relaxations of one site, in our DFT code, 2 runs (191 to 192 atoms): 99 to 123 s each on 8 vCPUs (AMD EPYC, AMD EPYC 9755)."]}